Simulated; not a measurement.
{"material": "amorphous SiO₂/largely crystalline HfO₂ with an oxide layer of 75% Yb and 25% Ti", "family": "dipole layers between amorphous silica and largely crystalline hafnia", "design": {"dopant": "Ti", "codopant": "Yb", "share": 75}, "added_cations_1e14_per_cm2": {"Ti": 1.81, "Yb": 5.44}, "method": "Learned potentials made this structure. NEP89 quenched the two films, and PET-MAD relaxed them, and then, with every mass set to 25 u, melted the middle of the stack at 5000 K, held it at 3200 K for 4.5 ps, cooled it to 1400 K in 9 ps and then to 100 K, and relaxed it. r²SCAN in VASP at 420 eV (PAW, Γ point, dipole correction) then relaxed it for up to 12 steps, towards 0.12 eV/Å. Atoms tagged 0 stayed where the potentials put them, and those tagged 2 moved as one body. A threshold shift is the vacuum step of a blank, which is the same stack with a layer of HfO₂, less this stack's. The learned potential is poor for open 4f shells, so it melted Lu in place of Yb, and only the DFT relaxation tells the two apart. There Yb is trivalent, with its 4f electrons held in the core, so their levels are left out of the gap. Our DFT code has no PAW file of Eu, Gd or Yb with 4f in the core, so VASP calculated these cells. The undoped ones are our DFT code's.", "check_against_measurements": "This method missed its check: for six elements, differences between mean shifts were 0.32 V off, where 0.25 was allowed and predicting no change gives 0.44. That supports a large change's direction, and not its size. The other quantities are unchecked. Measured with Ti alone, in other stacks: about +0.25 V for 1 nm of its oxide (Maeng et al., Applied Physics Letters 96, 082905, 2010). No measured shift was compared for Yb.", "limits": "There is no silicon channel, gate metal or fixed charge, and the layer was put at the interface by hand. The potentials have no explicit long-range electrostatics. PET-MAD's energies favour large dipoles more than r²SCAN's do, so it probably exaggerates differences between layers. The slab's free faces can set its gap. The melt's height is fixed by an assumed volume for each oxide, which the added thickness mostly repeats.", "note": "This is one small glass. Its step scatters from glass to glass by 0.6 to 1.2 V, depending on the layer, so only the mean of many is a prediction. A state's shares are of its weight inside VASP's PAW spheres, and another division would give other shares.", "zero_of_the_shifts": "The blank only adds HfO₂ to HfO₂, which should shift nothing, yet its vacuum step lies 0.26 ± 0.05 V from that of the stack with no layer, for an unknown cause. So the zero of these shifts is unsure by about that much, and those from the blank were mostly more negative than the measured ones. This layer's mean shift is negative from the blank and positive from the stack with no layer, so the calculation doesn't show which way it moves a threshold.", "threshold_shift_of_all_cells_V": {"mean": -0.137, "standard_error": 0.068, "cells": 126, "mean_from_the_stack_with_no_layer": 0.123}, "r2SCAN": {"vacuum_step_hafnia_less_silica_eV": -1.979, "slab_gap_eV": 2.422, "highest_filled_state_shares": {"Si": 0.01, "O": 0.9, "Hf": 0.0, "Yb": 0.1, "Ti": 0.0}, "lowest_empty_state_shares": {"Si": 0.0, "O": 0.08, "Hf": 0.06, "Yb": 0.0, "Ti": 0.86}, "threshold_shift_V": 0.127, "largest_force_left_eV_per_angstrom": 0.162, "dopants": {"Ti": {"effective_coordination_number": 3.88, "oxygen_bond_angstrom": 1.894, "share_of_its_oxygens_on_Si": 0.11, "share_of_its_oxygens_on_Hf": 0.89}, "Yb": {"effective_coordination_number": 5.51, "oxygen_bond_angstrom": 2.229, "share_of_its_oxygens_on_Si": 0.57, "share_of_its_oxygens_on_Hf": 0.54}}, "Si_O_Si_bridges": 38, "oxygens_on_one_Si": 20, "O_O_bonds": 0}, "structure_from_the_learned_potentials": {"cell_angstrom": [10.5, 10.5, 29.0], "elements": "Si Si Si O O O O O Si O O O O O O O O O Si O Si O O O Si O O O O O Si O Si O O Si Si O Si Si Si O O O Si O O O Si O O Si O Si Si O O O O O O O O Si O O O Si Si O Si Si Hf O O Hf Hf O Hf O O O O O O Hf O Hf O Hf Hf O O Hf Hf O O O O Hf O O Hf O O O O Hf Hf Hf O Hf O O O O O Hf O O O O O Hf O Hf Hf O Hf O O O Hf O Hf O O O O O Hf O O O O O O Yb O Ti Yb Yb O Yb O Yb O O O O O O Yb O Ti", "tags": "101000110010010110110100101010110101100011110110011011010001100101011000122122212221121222221212122211121121112211112121112121221111222221211121111111111111111111111", "positions_angstrom": [[2.251, 6.484, 15.064], [5.356, 6.507, 5.869], [5.845, 3.371, 9.537], [4.18, 5.397, 5.708], [1.628, 4.806, 5.636], [1.114, 8.47, 7.803], [4.667, 2.303, 10.16], [3.435, 10.097, 9.739], [8.049, 5.33, 6.08], [6.78, 2.412, 8.533], [7.648, 9.635, 10.785], [6.089, 2.103, 6.016], [2.906, 4.525, 7.932], [8.269, 5.82, 17.811], [0.042, 10.028, 6.004], [6.4, 6.388, 16.041], [6.33, 2.236, 16.418], [6.75, 5.894, 5.275], [3.579, 5.411, 9.06], [5.568, 8.268, 9.738], [1.043, 8.726, 6.21], [3.602, 6.757, 15.895], [2.514, 9.02, 5.651], [9.442, 9.755, 8.337], [0.563, 1.782, 9.51], [4.476, 9.098, 7.555], [2.196, 1.707, 9.661], [7.927, 3.803, 6.589], [2.555, 10.299, 12.182], [8.487, 1.21, 6.786], [6.63, 1.644, 14.937], [0.454, 3.266, 10.186], [0.017, 8.71, 8.96], [4.822, 4.383, 15.795], [3.513, 2.834, 5.995], [10.081, 9.21, 13.801], [8.644, 0.287, 11.394], [0.571, 7.324, 5.55], [4.574, 1.642, 6.368], [4.758, 7.742, 8.389], [6.057, 9.169, 11.079], [9.767, 1.128, 10.389], [5.359, 0.143, 11.487], [5.622, 8.41, 12.431], [0.358, 5.767, 5.989], [7.811, 1.592, 11.838], [0.83, 9.519, 10.129], [5.62, 6.753, 7.451], [9.351, 6.058, 8.515], [2.95, 5.051, 10.461], [8.916, 4.959, 9.602], [4.083, 9.208, 5.974], [5.118, 4.727, 9.027], [4.881, 5.892, 16.315], [9.804, 0.37, 7.208], [9.752, 7.386, 9.38], [4.896, 7.964, 5.249], [0.142, 5.61, 7.61], [4.504, 1.344, 7.973], [6.663, 3.683, 10.887], [0.529, 8.243, 12.956], [0.369, 1.413, 7.913], [4.37, 0.25, 5.55], [1.677, 7.245, 12.402], [9.456, 5.36, 5.254], [9.48, 2.752, 16.264], [3.315, 7.041, 8.555], [2.327, 9.508, 10.817], [3.707, 1.162, 9.378], [8.207, 6.273, 7.401], [3.06, 4.377, 6.308], [7.349, 2.369, 6.997], [4.443, 5.179, 19.677], [9.899, 5.138, 23.694], [6.403, 7.945, 23.75], [8.166, 9.989, 19.668], [1.153, 9.096, 23.319], [9.901, 10.388, 23.695], [8.15, 3.846, 23.323], [7.147, 2.994, 14.186], [1.151, 7.626, 21.928], [1.15, 5.102, 21.736], [2.9, 5.138, 23.69], [1.219, 3.058, 18.183], [4.684, 0.682, 18.295], [2.901, 1.263, 22.22], [8.585, 8.473, 17.433], [8.153, 9.095, 23.323], [6.398, 2.696, 23.751], [6.4, 1.259, 22.225], [1.151, 3.846, 23.318], [8.149, 2.375, 21.937], [8.19, 0.638, 17.978], [2.902, 6.512, 22.22], [6.372, 1.919, 18.382], [4.66, 10.352, 21.737], [6.48, 6.013, 20.0], [2.902, 7.948, 23.745], [4.656, 5.103, 21.738], [4.652, 3.846, 23.32], [9.907, 1.0, 20.013], [10.007, 9.007, 19.713], [9.885, 2.279, 18.28], [8.152, 7.625, 21.934], [10.323, 3.572, 12.823], [6.306, 8.993, 19.356], [8.15, 5.099, 21.74], [9.811, 6.776, 16.569], [8.383, 4.98, 19.667], [0.089, 3.696, 14.778], [4.654, 7.627, 21.932], [9.899, 1.26, 22.223], [2.859, 1.03, 20.091], [7.596, 0.364, 15.164], [7.865, 3.318, 18.438], [0.483, 0.359, 17.612], [8.15, 10.35, 21.74], [1.769, 4.029, 11.653], [6.4, 5.136, 23.697], [9.956, 3.713, 19.78], [4.841, 6.142, 17.953], [9.882, 6.216, 20.154], [1.15, 10.352, 21.736], [9.03, 10.092, 16.275], [9.904, 7.948, 23.746], [4.33, 9.906, 19.703], [4.655, 9.096, 23.321], [1.149, 2.375, 21.929], [1.081, 5.002, 19.506], [3.281, 3.251, 12.702], [6.659, 0.998, 20.15], [4.996, 3.336, 18.767], [6.402, 6.51, 22.224], [4.652, 2.377, 21.931], [9.9, 6.511, 22.222], [6.402, 10.386, 23.699], [2.902, 10.389, 23.689], [9.311, 5.273, 15.327], [2.899, 2.698, 23.744], [1.414, 2.162, 14.758], [3.128, 2.324, 18.568], [2.52, 9.17, 19.324], [9.902, 2.698, 23.748], [2.908, 10.125, 15.1], [2.852, 3.919, 19.788], [2.868, 6.34, 20.105], [0.551, 5.847, 17.799], [7.502, 4.244, 16.097], [1.052, 5.804, 12.134], [0.896, 10.065, 19.618], [5.745, 2.134, 12.148], [3.434, 3.08, 14.821], [9.131, 8.452, 14.917], [4.232, 9.786, 13.33], [3.028, 1.857, 16.625], [6.754, 7.278, 18.057], [2.742, 7.094, 13.623], [2.493, 7.913, 11.165], [9.388, 10.128, 12.663], [0.139, 10.304, 14.947], [1.88, 4.849, 14.962], [0.994, 7.291, 15.618], [8.905, 3.48, 11.1], [5.216, 1.249, 14.147], [1.745, 0.644, 15.828]]}, "structure_after_r2SCAN": {"cell_angstrom": [10.5, 10.5, 29.0], "elements": "Si Si Si O O O O O Si O O O O O O O O O Si O Si O O O Si O O O O O Si O Si O O Si Si O Si Si Si O O O Si O O O Si O O Si O Si Si O O O O O O O O Si O O O Si Si O Si Si Hf O O Hf Hf O Hf O O O O O O Hf O Hf O Hf Hf O O Hf Hf O O O O Hf O O Hf O O O O Hf Hf Hf O Hf O O O O O Hf O O O O O Hf O Hf Hf O Hf O O O Hf O Hf O O O O O Hf O O O O O O Yb O Ti Yb Yb O Yb O Yb O O O O O O Yb O Ti", "tags": "101000110010010110110100101010110101100011110110011011010001100101011000122122212221121222221212122211121121112211112121112121221111222221211121111111111111111111111", "positions_angstrom": [[2.302, 6.315, 14.914], [5.356, 6.507, 5.869], [5.857, 3.378, 9.529], [4.18, 5.397, 5.708], [1.628, 4.806, 5.636], [1.114, 8.47, 7.803], [4.688, 2.293, 10.15], [3.411, 10.088, 9.705], [8.049, 5.33, 6.08], [6.78, 2.412, 8.533], [7.674, 9.609, 10.693], [6.089, 2.103, 6.016], [2.906, 4.525, 7.932], [8.351, 5.61, 17.665], [0.042, 10.028, 6.004], [6.444, 6.097, 15.903], [6.441, 2.08, 16.327], [6.75, 5.894, 5.275], [3.598, 5.409, 9.05], [5.568, 8.243, 9.728], [1.043, 8.726, 6.21], [3.693, 6.575, 15.692], [2.514, 9.02, 5.651], [9.442, 9.755, 8.337], [0.574, 1.773, 9.494], [4.476, 9.098, 7.555], [2.211, 1.728, 9.708], [7.927, 3.803, 6.589], [2.596, 10.167, 12.174], [8.487, 1.21, 6.786], [6.692, 1.49, 14.843], [0.432, 3.266, 10.127], [0.017, 8.71, 8.96], [4.761, 4.129, 15.722], [3.513, 2.834, 5.995], [10.078, 9.071, 13.667], [8.672, 0.248, 11.319], [0.571, 7.324, 5.55], [4.574, 1.642, 6.368], [4.758, 7.742, 8.389], [6.109, 9.131, 11.031], [9.805, 1.095, 10.365], [5.375, 0.083, 11.436], [5.73, 8.357, 12.394], [0.358, 5.767, 5.989], [7.834, 1.546, 11.764], [0.828, 9.514, 10.129], [5.62, 6.753, 7.451], [9.351, 6.058, 8.515], [2.999, 5.005, 10.455], [8.904, 4.952, 9.591], [4.083, 9.208, 5.974], [5.138, 4.726, 9.008], [4.906, 5.644, 16.172], [9.804, 0.37, 7.208], [9.756, 7.383, 9.384], [4.896, 7.964, 5.249], [0.142, 5.61, 7.61], [4.504, 1.344, 7.973], [6.675, 3.658, 10.886], [0.509, 8.101, 12.824], [0.369, 1.413, 7.913], [4.37, 0.25, 5.55], [1.661, 7.117, 12.256], [9.456, 5.36, 5.254], [9.532, 2.614, 16.181], [3.315, 7.041, 8.555], [2.334, 9.445, 10.778], [3.719, 1.155, 9.38], [8.207, 6.273, 7.401], [3.06, 4.377, 6.308], [7.349, 2.369, 6.997], [4.521, 4.935, 19.509], [9.976, 4.84, 23.512], [6.479, 7.647, 23.567], [8.239, 9.727, 19.479], [1.229, 8.798, 23.136], [9.978, 10.09, 23.513], [8.227, 3.547, 23.141], [7.214, 2.844, 14.098], [1.228, 7.328, 21.746], [1.226, 4.804, 21.554], [2.976, 4.84, 23.508], [1.291, 2.753, 18.08], [4.779, 0.485, 18.131], [2.978, 0.964, 22.038], [8.628, 8.288, 17.342], [8.23, 8.797, 23.141], [6.475, 2.397, 23.568], [6.477, 0.961, 22.043], [1.227, 3.548, 23.136], [8.225, 2.076, 21.754], [8.255, 0.436, 17.842], [2.978, 6.214, 22.038], [6.459, 1.708, 18.259], [4.736, 10.053, 21.555], [6.558, 5.778, 19.829], [2.979, 7.65, 23.563], [4.733, 4.804, 21.556], [4.728, 3.548, 23.138], [9.971, 0.733, 19.857], [10.075, 8.745, 19.553], [9.944, 2.052, 18.152], [8.228, 7.327, 21.752], [10.398, 3.437, 12.756], [6.359, 8.757, 19.16], [8.227, 4.801, 21.558], [9.901, 6.578, 16.469], [8.462, 4.75, 19.505], [0.174, 3.533, 14.684], [4.73, 7.328, 21.75], [9.975, 0.962, 22.04], [2.968, 0.784, 19.933], [7.64, 0.194, 15.054], [7.925, 3.106, 18.338], [0.487, 0.1, 17.434], [8.227, 10.052, 21.558], [1.806, 3.922, 11.554], [6.477, 4.838, 23.515], [10.025, 3.48, 19.618], [4.867, 5.932, 17.804], [9.969, 5.959, 19.994], [1.226, 10.053, 21.554], [9.08, 9.894, 16.155], [9.981, 7.649, 23.564], [4.428, 9.684, 19.51], [4.731, 8.798, 23.138], [1.225, 2.077, 21.747], [1.158, 4.731, 19.345], [3.297, 3.098, 12.604], [6.719, 0.712, 19.991], [5.093, 3.106, 18.656], [6.479, 6.211, 22.042], [4.728, 2.078, 21.748], [9.977, 6.213, 22.04], [6.478, 10.088, 23.517], [2.979, 10.09, 23.506], [9.408, 5.106, 15.23], [2.976, 2.4, 23.562], [1.439, 1.981, 14.687], [3.23, 2.084, 18.419], [2.62, 8.951, 19.126], [9.978, 2.399, 23.565], [2.947, 9.883, 15.033], [2.934, 3.692, 19.587], [2.941, 6.079, 19.953], [0.621, 5.576, 17.648], [7.643, 4.042, 16.004], [1.019, 5.681, 11.991], [0.973, 9.806, 19.459], [5.777, 2.071, 12.093], [3.459, 2.835, 14.689], [9.157, 8.289, 14.8], [4.29, 9.663, 13.279], [3.087, 1.615, 16.499], [6.802, 7.03, 17.887], [2.735, 6.939, 13.467], [2.481, 7.834, 11.051], [9.391, 10.035, 12.573], [0.159, 10.141, 14.818], [1.927, 4.684, 14.818], [1.064, 7.12, 15.533], [8.913, 3.479, 11.073], [5.246, 1.14, 14.09], [1.765, 0.425, 15.736]]}, "run_times": ["melt and quench of 2 cells with the learned potential PET-MAD, 64 runs (165 atoms): 2,220 to 6,643 s each on 4 vCPUs (AMD EPYC, Intel Xeon).", "r²SCAN relaxation in VASP, 127 runs (165 atoms): 1,233 to 15,288 s each on 16 vCPUs (AMD EPYC, Intel Xeon).", "HSE06 single point in VASP, 4 runs (165 atoms): 1,239 to 1,842 s each on 16 vCPUs (AMD EPYC, Intel Xeon)."]}